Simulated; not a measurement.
{"formula": "Tl3PbBr5", "space_group": "P2_12_12_1", "property": "electric field gradients and quadrupole couplings", "method": {"name": "r²SCAN+rVV10", "program": "dft", "known_error": "In our tests on 74 crystals, 83 quadrupole couplings of various elements lay typically 10% from the measured ones, and within 25% four times in five, though small ones can be far off."}, "notes": ["The gradients are for atoms at rest. Vzz is the tensor's principal value of largest size. A coupling is the size of eQVzz/h, for the isotope's tabulated quadrupole moment Q (Stone, IAEA, INDC(NDS)-0833, 2021). A site's number counts its element's sites in the structure's order.", "Spin–orbit coupling is left out, which can move the gradients at and beside Tl and Pb. In our tests it moved some heavy elements' by next to nothing, and Bi's in Bi₂Se₃ by over half.", "The remaining notes are on the crystal's structure and ground state.", "Without spin–orbit coupling, the gap in r²SCAN+rVV10 of a halide of Tl or Pb is typically about 10% too narrow.", "With spin–orbit coupling a gap in r²SCAN+rVV10 is usually too narrow, so it needn't be nearer the real one than the gap without."], "caution": "Some of these results are doubtful; see the notes after them.", "values": {"sites": {"Tl1": {"Vzz_1e21_V_per_m2": 5.68, "asymmetry": 0.58}, "Tl2": {"Vzz_1e21_V_per_m2": -3.84, "asymmetry": 0.89}, "Tl3": {"Vzz_1e21_V_per_m2": 3.82, "asymmetry": 0.95}, "Pb": {"Vzz_1e21_V_per_m2": -9.31, "asymmetry": 0.35}, "Br1": {"Vzz_1e21_V_per_m2": 5.37, "asymmetry": 0.79, "Vzz_axis": "towards a neighbouring Pb", "isotope": "79Br", "quadrupole_coupling_size_MHz": 40.1, "highest_NQR_line_MHz": 22.0}, "Br2": {"Vzz_1e21_V_per_m2": 7.53, "asymmetry": 0.75, "Vzz_axis": "towards a neighbouring Pb", "isotope": "79Br", "quadrupole_coupling_size_MHz": 56.2, "highest_NQR_line_MHz": 30.7}, "Br3": {"Vzz_1e21_V_per_m2": 7.52, "asymmetry": 0.77, "Vzz_axis": "towards a neighbouring Pb", "isotope": "79Br", "quadrupole_coupling_size_MHz": 56.1, "highest_NQR_line_MHz": 30.7}, "Br4": {"Vzz_1e21_V_per_m2": -5.96, "asymmetry": 0.47, "Vzz_axis": "at 74° to its shortest bond (to Pb)", "isotope": "79Br", "quadrupole_coupling_size_MHz": 44.5, "highest_NQR_line_MHz": 23.1}, "Br5": {"Vzz_1e21_V_per_m2": 12.2, "asymmetry": 0.26, "Vzz_axis": "towards a neighbouring Pb", "isotope": "79Br", "quadrupole_coupling_size_MHz": 90.8, "highest_NQR_line_MHz": 45.9}}}, "structure": {"cell": {"a": 8.441, "b": 9.02, "c": 15.251}, "sites": [["Tl", "4a", 0.0618, 0.0926, 0.2878], ["Tl", "4a", 0.0811, 0.1694, 0.9782], ["Tl", "4a", 0.2204, 0.705, 0.054], ["Pb", "4a", 0.0723, 0.5394, 0.7948], ["Br", "4a", 0.0821, 0.9985, 0.521], ["Br", "4a", 0.0816, 0.8518, 0.8665], ["Br", "4a", 0.1031, 0.4445, 0.3897], ["Br", "4a", 0.2287, 0.2107, 0.7756], ["Br", "4a", 0.2381, 0.3416, 0.1505]], "relaxed_in": "r²SCAN+rVV10", "starting_structure": "a measured one from the Crystallography Open Database"}, "ground_state": {"method": "r²SCAN+rVV10", "program": "dft", "energy_above_hull_meV_per_atom": 0, "magnetic_order": "none"}, "notes_on_the_results": {"notes": ["By Löwdin's projections, Br2's p orbital along the axis of Vzz holds 1.74 electrons, and the two across it 1.81 each on average; Br3's p orbital along the axis of Vzz holds 1.74 electrons, and the two across it 1.81 each on average; Br5's p orbital along the axis of Vzz holds 1.70 electrons, and the two across it 1.83 each on average. These counts move charge from anions to cations, so they compare only between sites with like neighbours, and to about 0.03 electron. In our tests an imbalance of under 0.2 electron followed the gradient poorly.", "We haven't compared a gradient at Tl1, Tl2, Tl3 and Pb with measurement, so the known error doesn't cover it.", "Where the asymmetry is near 1, Vzz's sign and axis say little.", "The remaining notes are on the crystal's structure and ground state.", "The ground state's band edges weren't searched for again with spin–orbit coupling, so its gap with that may be too wide."]}, "run_times": {"this_property": ["r²SCAN+rVV10 single point with electric field gradients (36 atoms, 36 k-points): 45 s on 16 vCPUs (AMD EPYC).", "r²SCAN+rVV10 single point (36 atoms, 36 k-points): 62 s on 16 vCPUs (AMD EPYC).", "Together these used 29 vCPU-minutes."]}}